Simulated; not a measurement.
{"title": "Neutral ligand's displacement, on α-cristobalite SiO₂(101) with 4.9 single silanols per nm²: a surface O displaces CO from Ru(chd)(CO)₃", "sort": "neutral ligand's displacement", "process": "Steps of this sort occur in a precursor's half-cycle of atomic layer deposition. These molecules and this surface are one of many combinations that were calculated for comparison, and need not be a working process.", "equation": "Ru(chd)(CO)₃ → Ru(chd)(CO)₂* + CO", "notation": "A star marks what is bound to the surface. chd is 1,3-cyclohexadiene and CO is carbonyl.", "surface": "α-cristobalite SiO₂(101) with 4.9 single silanols per nm²", "molecules": ["Ru(chd)(CO)₃, tricarbonyl(1,3-cyclohexadiene)ruthenium", "CO, carbon monoxide"], "series": [{"series": "on several surfaces: a surface X displaces CO from Ru(chd)(CO)₃", "what_changes": "the surface", "here": "α-cristobalite SiO₂(101) with 4.9 single silanols per nm²"}, {"series": "on α-cristobalite SiO₂(101) with 4.9 single silanols per nm²: a surface O displaces CO from a precursor of Ru", "what_changes": "the rest of the precursor", "here": "Ru(chd)(CO)₃"}], "method": {"slab": "The slab was cut from the bulk crystal, with two sheets of tetrahedra. Its lowest layers are held at the bulk's places, and their cut bonds are capped with H. Its top was annealed with the learned potential PET-MAD-S 1.6, and r²SCAN+rVV10 then chose among several forms. The cell has r²SCAN+rVV10's own lattice constants. For this record DFT relaxed all but the 40 held atoms of the slab's 112 (Si₃₂H₁₆O₆₄), in a periodic cell of 12.86 by 12.86 Å at 99° (1.63 nm²) that is 27.5 Å high.", "dft": "Plane-wave PAW DFT in our DFT code, with a cutoff of 540 eV (around which the plane waves fade out), the Γ point alone, Gaussian smearing of 0.01 eV and a dipole correction. Each gas is one molecule in a box, at the same cutoff. Structures were converged on r²SCAN+rVV10's own forces, to 0.03 eV/Å unless a doubt says otherwise, by our optimiser, in which a learned potential only chooses the next point. Each energy is then a single point with a search for lower electronic states, magnetic ones included. The values in HSE06-D3(BJ), rev-vdW-DF2, RPBE and ωB97M-V are such single points on r²SCAN+rVV10's structures, and not those methods' own minima or saddles. RPBE has no dispersion term, so can put a state that dispersion binds, as it does a large adsorbed molecule, far too high.", "search": "Paths were searched with the potential PET-MAD (PET-MAD-S 1.6, learned from r²SCAN without spin), with D3(BJ) added. From 12 choices of reacting atoms it relaxed 224 poses with the bonds half made, tried to climb from 32 of them to saddles, and drove the bonds from 20 other starts, and found 27 paths, repeats included. The choices were of these sorts: at an OH bonded to one Si; at an O atom bonded to two Si. A second learned potential made 192 further searches for saddles and relaxed 200 poses of the adsorbed gas. 10 of the lowest paths were then tried in DFT. The record gives one that runs downhill from the gas if there is one, and otherwise the lowest, preferring those without side reactions. Each saddle has a negative curvature in DFT, and was followed down on both sides. A lower path, or another reaction altogether, may exist. Any barrier between the gas and the path's start wasn't searched for in DFT.", "zero_point_terms": "They are harmonic, from the vibrations of 6 atoms at and around the reacting bonds, with all the others held. Each is for r²SCAN+rVV10's own states, and needn't suit a method whose value is between others. None is given for a value whose free molecule isn't wholly among those atoms.", "warnings": "The optimiser's points go through the program's interface for dynamics, which can warn of a trajectory's energy whenever the search jumps to an unrelated structure. A real change of electronic state at a given structure shows against its single point, and is then listed as a doubt."}, "known_errors": ["This sort of step hasn't been checked against measurements. Where 17 of our saddles' energies from the gas were set against experiments, mostly for small molecules on silicon and metals, r²SCAN+rVV10 was off by 0.38 eV on average (70% of their mean size), and too low in 16. On the same structures the error was 0.30 eV (55%) in rev-vdW-DF2, 0.28 eV (51%) in RPBE.", "In 97 random steps of this kind, searched with one potential, a second search with twice the tries found a path more than 0.1 eV lower, or one with no barrier, in 16, where barriers averaged 0.9 eV. Three slower ones hadn't ended, and neither search can find a mechanism that wasn't among its routes.", "On our structures, mostly of non-metals, VASP's single points repeated 133 of r²SCAN+rVV10's barriers to 0.008 eV on average (1% of their mean size), and 159 reaction energies to 0.012 eV (1%). A finer k-mesh moved such values by under 0.01 eV on average (under 1%), and by 0.17 eV at most.", "Energies are electronic ones, extrapolated to no smearing, with no zero-point, thermal or entropy terms and no spin–orbit coupling. They hold for this slab and coverage, and the slab's size wasn't varied for this case."], "reacting_bonds": {"site_and_mechanism": "at an OH bonded to one Si", "bonds_to_form": ["Ru113–O105"], "bonds_to_break": ["Ru113–C132"]}, "outcome": "One saddle was found on the path. The path's largest rise is from the adsorbed complex to the products apart.", "values": [{"quantity": "barrier", "definition": "The energy of the saddle less that of the adsorbed complex. The path itself starts 0.06 eV above the latter, and no barrier between those two was calculated.", "eV": {"r²SCAN+rVV10": 1.54, "HSE06-D3(BJ)": 1.58, "rev-vdW-DF2": 1.52, "RPBE": 1.75, "ωB97M-V": 1.42}, "agreement": "The slab's 4 methods with dispersion span 0.16 eV, or 10% of r²SCAN+rVV10's value.", "zero_point_term_to_add_eV": {"r²SCAN+rVV10": -0.06}}, {"quantity": "saddle's energy from the gas", "definition": "The energy of the saddle less that of the reactants apart. It's negative where the saddle lies below the gas's level.", "eV": {"r²SCAN+rVV10": 0.89, "HSE06-D3(BJ)": 0.87, "rev-vdW-DF2": 0.97, "RPBE": 1.92, "ωB97M-V": 0.76}, "agreement": "The slab's 4 methods with dispersion agree on the sign, and span 0.21 eV, or 24% of r²SCAN+rVV10's value. RPBE, without dispersion, has the same sign as r²SCAN+rVV10."}, {"quantity": "reverse barrier", "definition": "The energy of the saddle less that of the path's end.", "eV": {"r²SCAN+rVV10": 0.15, "HSE06-D3(BJ)": 0.23, "rev-vdW-DF2": 0.13, "RPBE": 0.17, "ωB97M-V": 0.32}, "agreement": "The slab's 4 methods with dispersion span 0.19 eV, or 127% of r²SCAN+rVV10's value.", "zero_point_term_to_add_eV": {"r²SCAN+rVV10": 0.0}}, {"quantity": "largest rise", "definition": "Each method's own largest rise from one state to a later one, between the reactants and the products, among the states that it calculated. In r²SCAN+rVV10 it's from the adsorbed complex to the products apart.", "eV": {"r²SCAN+rVV10": 1.57, "HSE06-D3(BJ)": 1.58, "rev-vdW-DF2": 1.55, "RPBE": 1.92, "ωB97M-V": 1.42}, "agreement": "The slab's 4 methods with dispersion span 0.16 eV, or 10% of r²SCAN+rVV10's value.", "zero_point_term_to_add_eV": {"r²SCAN+rVV10": -0.07}}, {"quantity": "adsorption energy", "definition": "The energy of the adsorbed complex less that of the reactants apart. It's negative where the gas binds, before it reacts. Only places near the reacting sites were searched.", "eV": {"r²SCAN+rVV10": -0.65, "HSE06-D3(BJ)": -0.71, "rev-vdW-DF2": -0.55, "RPBE": 0.17, "ωB97M-V": -0.66}, "agreement": "The slab's 4 methods with dispersion agree on the sign, and span 0.16 eV, or 25% of r²SCAN+rVV10's value. RPBE, without dispersion, has the opposite sign to r²SCAN+rVV10."}, {"quantity": "reaction energy", "definition": "The energy of the products apart less that of the reactants apart. It's negative where the step releases energy. The surface after was relaxed from this path's end, and may not be in its lowest form.", "eV": {"r²SCAN+rVV10": 0.92, "HSE06-D3(BJ)": 0.84, "rev-vdW-DF2": 1.0, "RPBE": 1.63, "ωB97M-V": 0.64}, "agreement": "The slab's 4 methods with dispersion agree on the sign, and span 0.36 eV, or 39% of r²SCAN+rVV10's value. RPBE, without dispersion, has the same sign as r²SCAN+rVV10."}, {"quantity": "reaction energy to the lowest product found", "definition": "The same equation's energy, to the lowest product of a separate search over sites and conformers, which a learned potential proposed and DFT relaxed. No path to that product was calculated. This case's series take this value. Its route or site, before it relaxed: at an OH bonded to one Si. In it O98 is bonded to H102, Si74 and Ru113; Ru113 is bonded to C132, C130, C119, C118, C117, C116 and O98.", "eV": {"r²SCAN+rVV10": 0.74, "HSE06-D3(BJ)": 0.67, "rev-vdW-DF2": 0.84, "RPBE": 1.53, "ωB97M-V": 0.5}, "agreement": "The slab's 4 methods with dispersion agree on the sign, and span 0.34 eV, or 46% of r²SCAN+rVV10's value. RPBE, without dispersion, has the same sign as r²SCAN+rVV10."}, {"quantity": "reaction energy before anything leaves", "definition": "The energy of the path's end less that of the reactants apart.", "eV": {"r²SCAN+rVV10": 0.73, "HSE06-D3(BJ)": 0.64, "rev-vdW-DF2": 0.84, "RPBE": 1.75, "ωB97M-V": 0.44}, "agreement": "The slab's 4 methods with dispersion agree on the sign, and span 0.40 eV, or 55% of r²SCAN+rVV10's value. RPBE, without dispersion, has the same sign as r²SCAN+rVV10."}, {"quantity": "desorption energy of what leaves", "definition": "The energy of the products apart less that of the path's end. It includes the surface's relaxation afterwards, and no barrier to it was searched for.", "eV": {"r²SCAN+rVV10": 0.19, "HSE06-D3(BJ)": 0.2, "rev-vdW-DF2": 0.16, "RPBE": -0.12, "ωB97M-V": 0.2}, "agreement": "The slab's 4 methods with dispersion agree on the sign, and span 0.04 eV, or 21% of r²SCAN+rVV10's value. RPBE, without dispersion, has the opposite sign to r²SCAN+rVV10.", "zero_point_term_to_add_eV": {"r²SCAN+rVV10": -0.01}}], "rate_constants": {"about": "log₁₀ of rates in s⁻¹ over one saddle at one site, by harmonic transition-state theory. Each takes its method's energies, and r²SCAN+rVV10's quantum vibrations of the atoms that the zero-point terms cover, with those under 50 cm⁻¹ raised to that. The spread is that of the methods with dispersion. It isn't the whole error, since tunnelling, other paths, anharmonic motion and the other atoms' entropy are left out. None is given where a barrier is too low for the theory, or from a molecule that the method binds by under 3kT. They haven't been checked against measurements, and aren't rates of growth or etching.", "tables": [{"of": "From the adsorbed complex over the saddle. The molecule can desorb instead, so this doesn't rank gases by how readily they react.", "rates": [{"celsius": 100, "log10_per_second": {"r²SCAN+rVV10": -6.7, "HSE06-D3(BJ)": -7.2, "rev-vdW-DF2": -6.5, "RPBE": null, "ωB97M-V": -5.1}, "spread_in_decades": 2.1}, {"celsius": 200, "log10_per_second": {"r²SCAN+rVV10": -2.3, "HSE06-D3(BJ)": -2.7, "rev-vdW-DF2": -2.2, "RPBE": null, "ωB97M-V": -1.0}, "spread_in_decades": 1.7}, {"celsius": 300, "log10_per_second": {"r²SCAN+rVV10": 0.5, "HSE06-D3(BJ)": 0.2, "rev-vdW-DF2": 0.6, "RPBE": null, "ωB97M-V": 1.6}, "spread_in_decades": 1.4}, {"celsius": 400, "log10_per_second": {"r²SCAN+rVV10": 2.5, "HSE06-D3(BJ)": 2.2, "rev-vdW-DF2": 2.6, "RPBE": null, "ωB97M-V": 3.4}, "spread_in_decades": 1.2}]}, {"of": "Backwards from the path's end over the saddle. The molecule can desorb instead, so this doesn't rank gases by how readily they react.", "rates": [{"celsius": 100, "log10_per_second": {"r²SCAN+rVV10": 9.5, "HSE06-D3(BJ)": 8.5, "rev-vdW-DF2": 9.8, "RPBE": null, "ωB97M-V": 7.3}, "spread_in_decades": 2.5}, {"celsius": 200, "log10_per_second": {"r²SCAN+rVV10": 9.9, "HSE06-D3(BJ)": 9.1, "rev-vdW-DF2": 10.2, "RPBE": null, "ωB97M-V": 8.2}, "spread_in_decades": 2.0}, {"celsius": 300, "log10_per_second": {"r²SCAN+rVV10": 10.2, "HSE06-D3(BJ)": 9.5, "rev-vdW-DF2": null, "RPBE": null, "ωB97M-V": 8.8}}, {"celsius": 400, "log10_per_second": {"r²SCAN+rVV10": null, "HSE06-D3(BJ)": 9.8, "rev-vdW-DF2": null, "RPBE": null, "ωB97M-V": 9.2}}]}]}, "notes": ["Where two minima follow each other on the path, the saddle between them wasn't located. They can differ in conformation or in bonding."], "states": {"about": "All of these are r²SCAN+rVV10's, unless a key names another method. An atom's number is its place in the cell, and a bonded neighbour is any atom within about 1.3 times the sum of the covalent radii, which at a saddle can be a mere contact. Energies count from the surface before the step, with any arriving gas far away. An imaginary wavenumber is from DFT's curvature along a direction that the optimiser's model gave, so its size is a lower limit. Stiff vibrations are the harmonic ones above 1300 cm⁻¹, of the atoms around the reacting bonds alone. A slab's gap and edges are those of the whole thin slab at its k-points, surface states and underside included, so they aren't the material's own. Where a molecule has no bound empty level, its LUMO is a state of its box. The dipole is the whole cell's, and is positive where its positive end is on top.", "in_order": [{"state": "the surface before the step", "is": "a minimum", "stiff_vibrations_per_cm": [3799], "bonded_neighbours_Å": {"O105": "H109 0.96, Si81 1.63"}, "bader_charges_e": {"O105": -1.45}, "gap_eV": {"r²SCAN+rVV10": 6.72, "HSE06-D3(BJ)": 7.77}, "band_edges_from_the_vacuum_eV": {"r²SCAN+rVV10": {"highest_filled": -8.31, "lowest_empty": -1.59}, "HSE06-D3(BJ)": {"highest_filled": -9.17, "lowest_empty": -1.4}}, "dipole_e_Å": -0.08}, {"state": "the arriving gas", "is": "a molecule of RuC₉H₈O₃", "lengths_Å": {"Ru113–C132": 1.91}, "stiff_vibrations_per_cm": [2054], "bonded_neighbours_Å": {"Ru113": "C128 1.91, C130 1.91, C132 1.91, C117 2.19, C118 2.19, C116 2.22, C119 2.22", "C132": "O133 1.15, Ru113 1.91"}, "bader_charges_e": {"Ru113": 0.85, "C132": 0.99}, "homo_lumo_gap_eV": {"r²SCAN+rVV10": 4.21, "HSE06-D3(BJ)": 5.0}}, {"state": "the adsorbed complex", "is": "a minimum off the path, the lowest that was found with the gas whole, which may lie at another site", "energy_eV": -0.65, "lengths_Å": {"Ru113–C132": 1.92, "Ru113–H102": 2.66, "C132–H102": 2.42}, "stiff_vibrations_per_cm": [2046, 3784], "bonded_neighbours_Å": {"H102": "O98 0.97", "Ru113": "C130 1.91, C128 1.91, C132 1.92, C117 2.20, C118 2.20, C116 2.23, C119 2.24", "C132": "O133 1.15, Ru113 1.92"}, "bader_charges_e": {"H102": 0.59, "Ru113": 0.81, "C132": 0.97, "sum over the atoms from the gas": 0.04}, "gap_eV": {"r²SCAN+rVV10": 4.08, "HSE06-D3(BJ)": 4.91}, "dipole_e_Å": 0.17}, {"state": "the path's start", "is": "a minimum", "energy_eV": -0.6, "lengths_Å": {"Ru113–O105": 3.9, "Ru113–C132": 1.92}}, {"state": "intermediate 1", "is": "a minimum", "energy_eV": -0.5, "lengths_Å": {"Ru113–O105": 3.91, "Ru113–C132": 1.93}}, {"state": "the saddle", "is": "a saddle", "energy_eV": 0.89, "lengths_Å": {"Ru113–O105": 2.66, "Ru113–C132": 2.72}, "angles_deg": {"C132–Ru113–O105": 65}, "imaginary_wavenumber_per_cm": 88, "stiff_vibrations_per_cm": [2109, 3804], "bonded_neighbours_Å": {"O105": "H109 0.96, Si81 1.63", "Ru113": "C128 1.86, C130 1.88, C116 2.11, C117 2.19, C118 2.23, C119 2.27", "C132": "O133 1.13"}, "bader_charges_e": {"O105": -1.43, "Ru113": 0.84, "C132": 1.14}, "gap_eV": {"r²SCAN+rVV10": 2.68, "HSE06-D3(BJ)": 3.5}, "dipole_e_Å": -0.12}, {"state": "intermediate 2", "is": "a minimum", "energy_eV": 0.7, "lengths_Å": {"Ru113–O105": 2.36, "Ru113–C132": 3.51}}, {"state": "the path's end", "is": "a minimum", "energy_eV": 0.73, "lengths_Å": {"Ru113–O105": 2.35, "Ru113–C132": 3.89}, "stiff_vibrations_per_cm": [2186, 3769], "bonded_neighbours_Å": {"O105": "H109 0.96, Si81 1.64, Ru113 2.35", "Ru113": "C128 1.86, C130 1.89, C116 2.12, C117 2.18, C118 2.22, C119 2.24, O105 2.35", "C132": "O133 1.13"}, "bader_charges_e": {"O105": -1.44, "Ru113": 0.85, "C132": 1.21}, "gap_eV": {"r²SCAN+rVV10": 3.08, "HSE06-D3(BJ)": 3.96}, "dipole_e_Å": -0.25}, {"state": "the surface after the step", "is": "a minimum", "lengths_Å": {"Ru113–O105": 2.35}, "stiff_vibrations_per_cm": [3767], "bonded_neighbours_Å": {"O105": "H109 0.97, Si81 1.64, Ru113 2.35", "Ru113": "C128 1.85, C130 1.89, C116 2.11, C117 2.18, C118 2.22, C119 2.24, O105 2.35"}, "bader_charges_e": {"O105": -1.44, "Ru113": 0.85}, "gap_eV": {"r²SCAN+rVV10": 3.14, "HSE06-D3(BJ)": 3.99}, "band_edges_from_the_vacuum_eV": {"r²SCAN+rVV10": {"highest_filled": -5.39, "lowest_empty": -2.25}, "HSE06-D3(BJ)": {"highest_filled": -5.85, "lowest_empty": -1.86}}, "dipole_e_Å": -0.23}, {"state": "the leaving gas", "is": "a molecule of CO", "stiff_vibrations_per_cm": [2195], "bonded_neighbours_Å": {"C132": "O133 1.13"}, "bader_charges_e": {"C132": 1.21}, "homo_lumo_gap_eV": {"r²SCAN+rVV10": 7.82, "HSE06-D3(BJ)": 9.19}}]}, "structures": {"about": "Positions in Å of the reacting groups and the atoms that hold them, with the vacuum along +z. The slab is periodic in its plane, so two bonded atoms may be printed a cell apart. The minima and saddles are r²SCAN+rVV10's.", "the path's start": "Si81 5.00 12.26 12.72; O105 4.64 11.47 14.10; H109 5.01 10.59 14.22; Ru113 5.52 13.81 17.09; C114 4.47 16.36 15.69; C115 4.02 16.53 17.15; C116 4.89 15.70 18.08; C117 6.31 15.70 17.89; C118 6.73 15.56 16.55; C119 5.67 15.44 15.59; H120 4.73 17.33 15.25; H121 3.66 15.96 15.08; H122 4.08 17.58 17.45; H123 2.98 16.23 17.28; H124 4.55 15.65 19.11; H125 7.02 15.69 18.71; H126 7.77 15.42 16.29; H127 5.95 15.15 14.59; C128 3.82 13.33 16.42; O129 2.78 13.16 15.94; C130 5.57 12.81 18.73; O131 5.58 12.23 19.72; C132 6.61 12.53 16.17; O133 7.27 11.78 15.62", "the saddle": "Si81 5.09 12.28 12.76; O105 5.00 11.60 14.23; H109 4.20 11.09 14.42; Ru113 5.19 13.16 16.38; C114 4.31 16.08 16.04; C115 4.45 15.83 17.55; C116 5.41 14.69 17.82; C117 6.66 14.63 17.08; C118 6.49 14.84 15.69; C119 5.17 15.12 15.24; H120 4.62 17.10 15.79; H121 3.27 15.99 15.72; H122 4.81 16.72 18.07; H123 3.48 15.58 17.99; H124 5.46 14.37 18.86; H125 7.61 14.35 17.51; H126 7.29 14.62 15.00; H127 5.00 15.11 14.17; C128 3.34 13.10 16.23; O129 2.19 13.29 16.24; C130 5.34 11.81 17.68; O131 5.40 11.04 18.53; C132 7.51 11.94 15.64; O133 8.42 11.57 16.21", "the path's end": "Si81 5.10 12.23 12.75; O105 5.04 11.54 14.23; H109 4.80 10.61 14.28; Ru113 4.73 12.74 16.23; C114 4.16 15.76 16.18; C115 4.25 15.35 17.66; C116 5.06 14.08 17.83; C117 6.31 13.96 17.10; C118 6.21 14.32 15.75; C119 4.93 14.78 15.31; H120 4.58 16.76 16.03; H121 3.12 15.80 15.85; H122 4.70 16.15 18.26; H123 3.25 15.19 18.07; H124 5.05 13.67 18.83; H125 7.22 13.54 17.52; H126 7.01 14.10 15.06; H127 4.80 14.92 14.24; C128 2.87 12.75 16.21; O129 1.72 12.92 16.32; C130 4.97 11.21 17.30; O131 5.12 10.31 18.00; C132 8.32 11.54 15.33; O133 8.77 11.26 16.33"}, "run_times": ["search for the step's paths with the learned potential PET-MAD and D3(BJ) (133 atoms): 3,563 s on 16 vCPUs (AMD EPYC).", "first guesses at the step's saddles with the learned potential PET-MAD and D3(BJ) (133 atoms): 351 s on 16 vCPUs (AMD EPYC).", "searches for saddles and their ends with a learned potential, and not DFT, 3 runs (133 atoms): 43 to 397 s each on one shared H100.", "turning groups about their bonds, with no energies: 2 s on 4 vCPUs (AMD EPYC).", "relaxations with a learned potential, and not DFT, 2 runs (131 to 133 atoms): 64 to 83 s each on one shared H100.", "checks of the proposed structures with the learned potential PET-MAD and D3(BJ), 2 runs (133 atoms): 84 to 244 s each on 8 vCPUs (AMD EPYC).", "r²SCAN+rVV10 relaxation in our DFT code, with the learned potential PET-MAD choosing the steps, 10 runs (112 to 133 atoms): 40 to 284 s each on 16 vCPUs (AMD EPYC, Intel Xeon, Intel Xeon 6975P-C).", "r²SCAN+rVV10 single point in our DFT code, with a search for lower electronic states, 15 runs (112 to 133 atoms): 43 to 320 s each on 16 vCPUs (AMD EPYC, AMD EPYC 9755, Intel Xeon).", "r²SCAN+rVV10 relaxation of a molecule in our DFT code, with the learned potential PET-MAD choosing the steps, 2 runs (2 to 21 atoms): 38 to 50 s each on 8 vCPUs (AMD EPYC, Intel Xeon).", "r²SCAN+rVV10 single point of a molecule in our DFT code, with a search for lower electronic states, 2 runs (2 to 21 atoms): 38 to 67 s each on 8 vCPUs (AMD EPYC, Intel Xeon).", "r²SCAN+rVV10 search for saddles and their ends in our DFT code, with the learned potential PET-MAD choosing the steps (133 atoms): 4,425 s on 16 vCPUs (AMD EPYC).", "search for the lowest product with the learned potential PET-MAD and D3(BJ) (133 atoms): 730 s on 16 vCPUs (AMD EPYC).", "rev-vdW-DF2 single point in our DFT code, with a search for lower electronic states, 2 runs (112 to 131 atoms): 34 to 70 s each on 16 vCPUs (AMD EPYC).", "RPBE single point in our DFT code, with a search for lower electronic states, 2 runs (112 to 131 atoms): 29 to 39 s each on 16 vCPUs (AMD EPYC).", "HSE06-D3(BJ) single point in our DFT code, with a search for lower electronic states (131 atoms): 784 s on 16 vCPUs (Intel Xeon).", "ωB97M-V single point in our DFT code, with a search for lower electronic states (131 atoms): 2,142 s on 16 vCPUs (Intel Xeon).", "rev-vdW-DF2 single point of a molecule in our DFT code, with a search for lower electronic states, 2 runs (2 to 21 atoms): 20 to 50 s each on 8 vCPUs (AMD EPYC 9755).", "RPBE single point of a molecule in our DFT code, with a search for lower electronic states, 2 runs (2 to 21 atoms): 8 to 24 s each on 8 vCPUs (AMD EPYC 9755).", "HSE06-D3(BJ) single point of a molecule in our DFT code, with a search for lower electronic states (21 atoms): 40 s on 16 vCPUs (AMD EPYC).", "ωB97M-V single point of a molecule in our DFT code, with a search for lower electronic states (21 atoms): 149 s on 16 vCPUs (Intel Xeon).", "HSE06-D3(BJ) single point of a molecule in our DFT code, with a search for lower electronic states (2 atoms): 14 s on 8 vCPUs (AMD EPYC 9755).", "ωB97M-V single point of a molecule in our DFT code, with a search for lower electronic states (2 atoms): 47 s on 8 vCPUs (AMD EPYC 9755).", "HSE06-D3(BJ) single point in our DFT code, with a search for lower electronic states (112 atoms): 18 s on one H200.", "ωB97M-V single point in our DFT code, with a search for lower electronic states (112 atoms): 29 s on one H200.", "rev-vdW-DF2 single points on 4 structures in our DFT code, with a search for lower electronic states (133 atoms): 175 s on 16 vCPUs (AMD EPYC).", "RPBE single points on 4 structures in our DFT code, with a search for lower electronic states (133 atoms): 198 s on 16 vCPUs (Intel Xeon).", "HSE06-D3(BJ) single points on 4 structures in our DFT code, with a search for lower electronic states (133 atoms): 1,107 s on 16 vCPUs (AMD EPYC).", "ωB97M-V single points on 4 structures in our DFT code, with a search for lower electronic states (133 atoms): 6,947 s on 16 vCPUs (Intel Xeon).", "r²SCAN+rVV10 force constants by finite differences in our DFT code, 5 runs (112 to 133 atoms): 117 to 486 s each on 16 vCPUs (AMD EPYC, Intel Xeon, Intel Xeon 6975P-C).", "r²SCAN+rVV10 force constants by finite differences in our DFT code, 2 runs (2 to 21 atoms): 49 to 188 s each on 8 vCPUs (AMD EPYC 9755)."]}